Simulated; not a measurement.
{"formula": "La2AuAl6Si4", "space_group": "R-3m", "property": "electric field gradients and quadrupole couplings", "method": {"name": "r²SCAN", "program": "dft", "known_error": "These runs use's own PAW data, which differ from the ground state's."}, "notes": ["The gradients are for atoms at rest. Vzz is the tensor's principal value of largest size. A coupling is the size of eQVzz/h, for the isotope's tabulated quadrupole moment Q (Stone, IAEA, INDC(NDS)-0833, 2021). A site's number counts its element's sites in the structure's order.", "Spin–orbit coupling is left out, which can move the gradients at and beside Au. In our tests it moved some heavy elements' by next to nothing, and Bi's in Bi₂Se₃ by over half."], "values": {"sites": {"La": {"Vzz_1e21_V_per_m2": 0.37, "asymmetry": 0.0, "isotope": "139La", "quadrupole_coupling_size_MHz": 1.83, "highest_NQR_line_MHz": 0.392}, "Au": {"Vzz_1e21_V_per_m2": 6.62, "asymmetry": 0.0, "Vzz_axis": "along c (towards a neighbouring Al)", "isotope": "197Au", "quadrupole_coupling_size_MHz": 87.6, "highest_NQR_line_MHz": 43.8}, "Al1": {"Vzz_1e21_V_per_m2": -1.14, "asymmetry": 0.0, "isotope": "27Al", "quadrupole_coupling_size_MHz": 4.03, "highest_NQR_line_MHz": 1.21}, "Al2": {"Vzz_1e21_V_per_m2": -0.39, "asymmetry": 0.0, "isotope": "27Al", "quadrupole_coupling_size_MHz": 1.39, "highest_NQR_line_MHz": 0.416}, "Al3": {"Vzz_1e21_V_per_m2": 1.15, "asymmetry": 0.0, "isotope": "27Al", "quadrupole_coupling_size_MHz": 4.08, "highest_NQR_line_MHz": 1.22}, "Si1": {"Vzz_1e21_V_per_m2": -1.0, "asymmetry": 0.0}, "Si2": {"Vzz_1e21_V_per_m2": -1.55, "asymmetry": 0.0}}}, "structure": {"cell": {"a": 4.222, "c": 52.949}, "sites": [["La", "6c", 0, 0, 0.4333], ["Au", "3a", 0, 0, 0], ["Al", "6c", 0, 0, 0.0492], ["Al", "6c", 0, 0, 0.1844], ["Al", "6c", 0, 0, 0.3181], ["Si", "6c", 0, 0, 0.1367], ["Si", "6c", 0, 0, 0.2695]], "relaxed_in": "r²SCAN", "starting_structure": "a guess, made by putting other elements into another crystal's structure, and relaxing or resizing it with learned potentials"}, "ground_state": {"method": "r²SCAN", "program": "dft", "energy_above_hull_meV_per_atom": 0, "magnetic_order": "none"}, "notes_on_the_results": {"notes": ["By Löwdin's projections in the DFT code, Au's d orbitals hold 9.47 electrons, and dxy + dx²−y² − (dxz + dyz)/2 − dz² is +0.01, with z along the axis of Vzz. These counts move charge from anions to cations, so they compare only between sites with like neighbours, and to about 0.03 electron. A positive imbalance makes Vzz more positive, but uneven p orbitals, which aren't counted, often outweigh it.", "The gradient at Au is less sure than the known error says. Those of linear gold(I) were 11 to 38% too small, and those of square-planar gold(III) up to 1.9 mm/s off, most of all where the measured one is near zero.", "At La, Al1, Al2, Al3, Si1 and Si2, a coarser mesh of k-points may change the gradient by up to a quarter, or by 0.04 × 10²¹ V/m² where it is small."]}, "run_times": {"this_property": ["r²SCAN single point with electric field gradients (13 atoms, 675 k-points): 75 s on 4 vCPUs (Intel Xeon).", "r²SCAN single point with electric field gradients on a coarser k-mesh as a check (13 atoms, 361 k-points): 13 s on 4 vCPUs (AMD EPYC).", "r²SCAN single point (13 atoms, 361 k-points): 22 s on 4 vCPUs (AMD EPYC).", "Together these used 7.3 vCPU-minutes."]}}